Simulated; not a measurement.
{"step": "Ti(N(CH3)2)Cl2* → Ti(N(CH3)2)Cl* + Cl*", "face": "Ti₅Si₃(0001)", "about": "Part of a network of reactions for the thermal atomic layer deposition of Ti5Si3 on itself. The slab was cut from the crystal at rev-vdW-DF2's lattice (a = 7.444, c = 5.105 Å), and is 7.7 Å thick, with its lowest 53% of atoms held and Si and Ti outermost. In rev-vdW-DF2 it had the lowest surface energy of 13 endings of 3 low-index faces that aren't polar, each in its smallest cell, at chemical potentials midway between those of the film's equilibria with its two neighbouring solids. It's a magnet in rev-vdW-DF2, with up to 0.3 μB on an atom, and the learned potentials that proposed its structures take no spin. In rev-vdW-DF2's tests of this slab with Cl, CO and an adatom, a finer k-mesh than the energies' moved an energy of adsorption by up to 0.005 eV (0.2%), and more held layers by 0.08 eV (3.8%), where the percentages are of those energies' mean size. The moments lie in the slab's held underside, and the calculated crystal has none. They vary by a few μB a cell with the method and the k-mesh, at little cost in energy. r²SCAN+rVV10 would make the clean slab a stronger magnet, and 10 meV an atom lower than without spin, but that state isn't used.", "method": "Plane-wave PAW DFT in our DFT code. rev-vdW-DF2 made the structures and vibrations, from starts that learned potentials proposed, and r²SCAN+rVV10, optB88-vdW and RPBE are single points on those structures. optB88-vdW is close kin to rev-vdW-DF2, so their agreement shows little, and RPBE has no dispersion, so it binds large fragments too weakly. A star marks what is adsorbed. Each fragment is alone in its cell on a clean face, where a film that grows is crowded and rough. Energies are electronic, with no zero-point energy unless they say so. The slab is Ti54Si36, with its lowest 48 atoms held, in a cell of 1.44 nm² by 25 Å, with a dipole correction. Its k-mesh is 2×2 shifted for structures and 3×3 shifted for energies, which are extrapolated from a Gaussian smearing of 0.2 eV. Each energy had a search for lower electronic states. rev-vdW-DF2's also tested for a magnet, and the other methods have spin only where it found one. Wavenumbers are with the slab held still, so by the reduced mass the stretch of a bond to one of its atoms is too low, by up to about half where that atom is much the lighter. Reactants and products are each at their lowest found, and apart, from runs that aren't among those timed here. Atoms count as bonded within 1.22 times the sum of their covalent radii plus 0.1 Å, and hollows of different stacking aren't told apart.", "search": "The learned potential PET-MAD began 18 scans and 40 guesses with the bonds half made, and refined the lowest, which it also tried at 24 other places. Another learned potential climbed from 32 copies of the lowest tops. DFT tried 3 of the lowest paths, and a lower one may exist. Moves between sites and conformers are taken to be faster than the step. One calculator jumped between all these structures, which is the likely cause of any warning on its trajectory's energy.", "known_errors": ["Against 15 barriers of small molecules on Ru, Rh, Ir and NiAl, derived from measurements (three are those of functionals that match molecular beams, one of them RPBE), the mean absolute error was 0.41 eV (46% of the mean size) in rev-vdW-DF2, 0.50 (55%) in r²SCAN+rVV10, 0.35 (39%) in optB88-vdW and 0.16 (18%) in RPBE. On average rev-vdW-DF2 put the 7 from the gas 0.56 eV (77%) too low, the 5 splittings on the surface 0.29 eV (31%) too low and the 3 recombinations 0.28 eV (22%) too high. In rev-vdW-DF2, 29 differences between them of over 0.2 eV (0.87 on average) were 58% off, and 86% had the right sign. So rev-vdW-DF2 missed our pass mark (0.2 eV and 25%, with differences under 50% off and 85% right in sign). RPBE met it. Trends between faces are barely tested. No measured case had a halogen, a precursor or a large ligand, or was on Mo or a silicide.", "In all 26 whole reactions that were checked against tabulated enthalpies (of metal halides, carbonyls and RuO₄), all four methods put the way from the gaseous precursor to the film too far uphill, by a mean 1.6 to 1.9 eV a molecule (47% to 57% of the mean size). Their spread doesn't show this error, and how it's shared among the steps is unknown.", "A random 162 steps were searched again on PET-MAD alone, about three times as hard and from another seed. In rev-vdW-DF2 its top was over 0.1 eV lower (about 14% of a typical barrier) in 24, and that much higher in 11. Only 10 of the lower ones were converged saddles that lead to the products, and those were at most 0.5 eV lower.", "As a test of the program alone, VASP made r²SCAN+rVV10 single points on the same structures for 1099 steps of smaller fragments without spin. Its barriers differed from our DFT code's by a mean 0.004 eV (0.6% of their mean size), and by at most 0.03."], "outcome": "The top is a saddle that was converged on DFT's forces, with a negative curvature along its mode. DFT relaxations from its two sides gave the structures before and after it. Those could stop at 0.05 eV/Å, so either may be a shelf and no true minimum.", "top_above_the_reactants_eV": {"rev-vdW-DF2": 0.41, "r²SCAN+rVV10": 0.45, "optB88-vdW": 0.44, "RPBE": 0.53, "range": "0.12 eV, 26% of their mean size (0.04 eV without RPBE)"}, "reaction_energy_eV": {"rev-vdW-DF2": -0.49, "r²SCAN+rVV10": -0.48, "optB88-vdW": -0.41, "RPBE": -0.33, "range": "0.16 eV, 37% of their mean size (0.08 eV without RPBE)", "signs": "agree"}, "rates": {"about": "By transition-state theory, at kT/h over the highest in free energy of the top and the two sides, with no tunnelling, diffusion or count of equivalent paths. Where two fragments meet, a constant is per site, and is to be multiplied by both coverages. The adsorbate's atoms vibrate harmonically on a rigid slab, with imaginary modes and those under 50 cm⁻¹ raised to that, which understates the entropy of what is loosely bound.", "°C": [200, 300, 400], "forward": {"rev-vdW-DF2_zero_point_change_to_the_top_eV": -0.02, "rev-vdW-DF2_prefactor_over_the_top_at_300_°C_per_s": "2.6e+12", "log10_rate_constant_per_s": {"rev-vdW-DF2": [8.2, 9.0, 9.5], "r²SCAN+rVV10": [7.8, 8.6, 9.2], "optB88-vdW": [7.9, 8.7, 9.3], "RPBE": [7.0, 7.9, 8.6], "range": [1.2, 1.1, 0.9], "range_without_RPBE": [0.4, 0.4, 0.3]}}, "backward": {"rev-vdW-DF2_zero_point_change_to_the_top_eV": -0.01, "rev-vdW-DF2_prefactor_over_the_top_at_300_°C_per_s": "6.4e+12", "log10_rate_constant_per_s": {"rev-vdW-DF2": [3.3, 5.0, 6.2], "r²SCAN+rVV10": [3.0, 4.7, 5.9], "optB88-vdW": [3.8, 5.4, 6.5], "RPBE": [3.8, 5.4, 6.5], "range": [0.8, 0.7, 0.6], "range_without_RPBE": [0.8, 0.7, 0.6]}}}, "in_rev-vdW-DF2": {"apart": {"Ti(N(CH3)2)Cl2*": "Ti to 3 Si and 4 Ti; N to 1 Ti; Cl to 1 Ti (×2)", "Ti(N(CH3)2)Cl*": "Ti to 3 Si and 4 Ti; N to 1 Ti; Cl to 1 Ti", "Cl*": "Cl to 3 Ti"}, "along_the_path": {"before": {"eV_against_the_top_on_the_structures_mesh": -0.41, "parting_Ti1–Cl12_Å": 2.43, "bonded": "Ti to 3 Si and 4 Ti; N to 1 Ti; Cl to 1 Ti (×2)"}, "top": {"eV_against_the_top_on_the_structures_mesh": 0.0, "parting_Ti1–Cl12_Å": 2.96, "bonded": "Ti to 3 Si and 4 Ti; N to 1 Ti; Cl to 1 Ti; Cl to 2 Ti"}, "after": {"eV_against_the_top_on_the_structures_mesh": -0.86, "parting_Ti1–Cl12_Å": 4.53, "bonded": "Ti to 3 Si and 4 Ti; N to 1 Ti; Cl to 1 Ti; Cl to 3 Ti"}}, "at_the_top": {"bonds_to_the_slab_Å": {"Ti1–Ti(s)": [2.61, 2.97, 3.1, 3.23], "Ti1–Si(s)": [2.68, 2.75, 2.83], "N6–Ti(s)": [2.14], "Cl11–Ti(s)": [2.45], "Cl12–Ti(s)": [2.44, 2.96]}, "own_bonds_Å": {"Ti1–N6": 2.11, "C2–N6": 1.48, "Ti1–C7": 2.55, "N6–C7": 1.47, "Ti1–Cl11": 2.45, "Ti1–Cl12": 2.96}, "bader_charge_e": -0.6, "bader_charges_e": {"Ti1": 1.32, "C2": 0.3, "N6": -1.15, "C7": 0.28, "Cl11": -0.68, "Cl12": -0.7}, "work_function_eV": {"clean": 4.54, "with_it": 4.14}, "d_band_centre_of_the_bonded_atoms_when_clean_eV": 1.0, "moment_of_the_cell_μB": {"clean": 2.07, "with_it": 1.3}, "largest_move_of_a_slab_atom_Å": 0.4, "wavenumbers_cm-1": "91i 82 91 96 107 120 129 151 184 185 197 223 226 275 283 308 365 497 867 1009 1067 1094 1103 1174 1353 1390 1414 1433 1436 1493 2646 2898 2937 2958 2997 3024", "structure_Å": "Ti1 0.00 0.00 1.33; C2 -2.77 0.40 2.84; H3 -3.36 1.16 3.37; H4 -3.43 -0.12 2.13; H5 -2.38 -0.33 3.57; N6 -1.66 1.05 2.11; C7 -0.76 1.72 3.05; H8 0.33 1.48 2.86; H9 -0.96 1.41 4.09; H10 -0.78 2.82 2.97; Cl11 -0.21 -2.18 2.44; Cl12 2.89 -0.21 1.96; Ti(s) 0.01 0.08 -1.27; Ti(s) -2.07 1.76 0.12; Ti(s) 2.70 0.95 -0.18; Ti(s) -0.50 -2.79 0.08; Si(s) -2.12 -0.87 -0.19; Si(s) 0.42 2.29 0.00; Si(s) 1.69 -1.51 -0.37; Ti(s) 4.25 -1.83 -0.12"}}, "doubts": ["Some of these results are doubtful; see the notes after them."], "notes_on_the_results": {"doubts": ["Ti(N(CH3)2)Cl2* has no spin in r²SCAN+rVV10, which would make the slab a stronger magnet. Its energy includes rev-vdW-DF2's change with spin less the clean slab's, of -0.04 eV.", "Ti(N(CH3)2)Cl2* had the program's warning on its electronic state: unconfirmed state.", "Ti(N(CH3)2)Cl* has no spin in r²SCAN+rVV10, which would make the slab a stronger magnet. Its energy includes rev-vdW-DF2's change with spin less the clean slab's, of -0.04 eV.", "Ti(N(CH3)2)Cl* had the program's warning on its electronic state: unconfirmed state.", "Cl* has no spin in r²SCAN+rVV10, which would make the slab a stronger magnet. Its energy includes rev-vdW-DF2's change with spin less the clean slab's, of -0.03 eV.", "Cl* had the program's warning on its electronic state: unconfirmed state.", "The top has no spin in r²SCAN+rVV10, which would make the slab a stronger magnet. Its energy includes rev-vdW-DF2's change with spin less the clean slab's, of -0.02 eV.", "The top had the program's warning on its electronic state: changed order, unconfirmed state."]}, "run_times": ["a search for a fragment's poses with the learned potential PET-MAD (102 atoms): 699 s on 16 vCPUs (Intel Xeon).", "a search for a step's saddles with the learned potential PET-MAD (102 atoms): 771 s on 16 vCPUs (AMD EPYC).", "rev-vdW-DF2 search for a saddle and its ends in our DFT code, with the learned potential PET-MAD choosing the steps, 2 runs (102 atoms): 2,269 to 2,767 s each on 16 vCPUs (AMD EPYC).", "rev-vdW-DF2 relaxation of a slab in our DFT code (90 atoms): 360 s on 16 vCPUs (AMD EPYC).", "rev-vdW-DF2 single point on a slab in our DFT code, with a search for lower electronic states, 4 runs (90 to 102 atoms): 38 to 9,352 s each on 16 vCPUs (AMD EPYC, Intel Xeon).", "r²SCAN+rVV10 single point on a slab in our DFT code, with a search for lower electronic states, 2 runs (90 to 102 atoms): 213 to 334 s each on 16 vCPUs (AMD EPYC, Intel Xeon).", "optB88-vdW single point on a slab in our DFT code, with a search for lower electronic states (90 atoms): 889 s on 16 vCPUs (AMD EPYC).", "RPBE single point on a slab in our DFT code, with a search for lower electronic states (90 atoms): 1,175 s on 16 vCPUs (AMD EPYC).", "searches for saddles and their ends with a learned potential, and not DFT (102 atoms): 32 s on one shared H100.", "rev-vdW-DF2 single point on a slab in our DFT code, with a search for lower electronic states (102 atoms): 1,418 s on 32 vCPUs (AMD EPYC).", "optB88-vdW single point on a slab in our DFT code, with a search for lower electronic states (102 atoms): 763 s on 32 vCPUs (AMD EPYC).", "RPBE single point on a slab in our DFT code, with a search for lower electronic states (102 atoms): 1,521 s on 32 vCPUs (AMD EPYC).", "rev-vdW-DF2 force constants of an adsorbate by finite differences in our DFT code, 2 runs (102 atoms): 1,633 to 1,696 s each on 16 vCPUs (AMD EPYC, Intel Xeon)."]}